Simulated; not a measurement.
{"formula": "Cu3Zn", "space_group": "Imm2", "property": "optical response and colour of a metal", "method": {"name": "r²SCAN", "program": "dft", "known_error": "In our tests on 21 metals, its reflectance near 633 nm missed the measured one by 4 percentage points in the median, but by 19 to 28 in copper, TiN and AuAl₂, and in an earlier test by 38 in VN."}, "notes": ["The spectrum is that of independent particles, without local fields or spin–orbit coupling. The free electrons' damping isn't calculated, but taken as 0.1 eV. The transitions between bands are smeared by 0.1 eV, and their lifetimes, which would smooth peaks and dips, are left out.", "A reflectance is a flat surface's at normal incidence, and the colour is that of its mirror reflection in daylight. They and ε are means over polarisations. The film is free-standing and has that mean ε, and the sunlight is AM1.5G. The sphere is far smaller than the wavelength, and a value for a range is a mean over photon energy.", "r²SCAN puts the filled d bands of Cu too high, so any transitions from them begin too low, in a true metal by some tenths of an eV.", "The lowest plasmon is taken as the first energy at which ε₁ rises through zero with an ε₂ under 2, or under 5 if that zero is sharp. The strongest peak of energy loss can lie far higher. Over 8 eV ε₁ often grazes zero, so the plasmon can be many eV wide, and another zero could have counted. Its energy hasn't been tested against measurement."], "structure": {"cell": {"a": 2.587, "b": 8.368, "c": 4.4}, "sites": [["Cu", "2a", 0, 0, 0], ["Cu", "4d", 0, 0.2507, 0.3391], ["Zn", "2b", 0, 0.5, 0.9983]], "relaxed_in": "r²SCAN", "starting_structure": "a calculated one from the Alexandria database"}, "values": {"unscreened_plasma_energy_of_free_electrons_eV": 8.25, "least_unscreened_plasma_energy_over_polarisations_eV": 8.04, "polarisation_of_plasmon_and_onset": "none, as they are those of the mean ε", "lowest_plasmon_eV": 12.84, "interband_onset_eV": null, "reflectance_percent": {"450 nm": 65, "550 nm": 78, "633 nm": 84, "650 nm": 85}, "permittivity_at_633_nm": {"ε1": -20, "ε2": 10}, "interband_ε2": {"0.5 eV": 31, "0.75 eV": 26, "1 eV": 21, "1.25 eV": 28, "1.5 eV": 21, "2 eV": 8.7, "3 eV": 5.9, "5 eV": 6.6}, "plasmonic_quality_−ε1/ε2_at_633_nm": 2.0, "colour_CIELAB": {"L*": 91, "a*": 0, "b*": 11, "C*": 11}, "sunlight_absorbed_by_an_opaque_piece_percent": 20, "daylight_through_a_10_nm_film_percent": 34, "width_of_hyperbolic_range_eV": 0.0, "absorption_of_a_small_sphere_in_water_um2_per_um3": {"400 to 700 nm": 22, "700 to 1350 nm": 2.1}, "mean_interband_ε2_from_800_to_2500_nm": 25}, "ground_state": {"method": "r²SCAN", "program": "dft", "energy_above_hull_meV_per_atom": 15, "magnetic_order": "none"}, "notes_on_the_results": {"notes": ["The free electrons' plasma energy is 8.25 eV (8.2 along a, 8.5 along b and 8.0 along c). With the transitions between bands, the lowest plasmon lies at 12.84 eV, where the mean ε₁ rises through zero and ε₂, with the free electrons' part, is 1.3.", "Up to 8 eV, the mean ε₂ of the transitions between bands has local peaks of 28 at 1.3 eV and 7.2 at 4.5 eV. It is already over 1 at 0.3 eV, the lowest energy that is looked at, so no onset is given. A clear window, in which it stays under 1 just above the plasmon, is looked for only where the plasmon lies under 5 eV.", "At 633 nm, depending on the polarisation, it reflects 83% along a, 87% along b and 82% along c, a contrast of 5 points.", "The absorption of a small sphere of it in water has no strong, clear peak between 0.5 and 5 eV, but rises to 79 μm² per μm³ by 5 eV. The sphere's plasmon needs ε₁ near −3.5 and a small ε₂.", "From 3.99 eV to 4.23 eV, ε₁ is negative for one polarisation and positive for another. But to count as hyperbolic it has to be larger in size than ε₂ in both, and no such range is 0.05 eV wide. Within that stretch it comes nearest at 4.08 eV, where ε is 0.38 + 6.6i along a, −2.2 + 6.8i along b and −1.2 + 5.6i along c.", "The remaining notes are on the crystal's structure and ground state.", "The crystal lies 15 meV per atom above another structure of this formula, one built by analogy with a form of Au₃Zn, in space group I4/mmm."]}, "run_times": {"this_property": ["r²SCAN single point with independent-particle optics (4 atoms, 1,280 k-points, 640-point k-mesh for the optics, 53 bands, k·p interpolation between the k-points): 67 s on 4 vCPUs (Intel Xeon)."]}}